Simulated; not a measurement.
{"material": "ZrIr₂ on Si(001)", "family": "metallic compounds on silicon and germanium", "design": {"semiconductor": "Si", "face": "(001)", "contact": "ZrIr2"}, "name": "ZrIr₂ on Si(001)", "semiconductor": "Si", "semiconductor_face": "(001)", "contact": "ZrIr2", "contact_structure": "relaxed from COD 1522490", "contact_space_group": "Fd-3m", "spin": "none, so any magnetic order is left out", "terminating_element": null, "segregated_element": null, "method": "Periodic cells of alternating semiconductor and contact, each with two interfaces and its own orientation of the contact, which takes the strain. The learned potential PET-MAD chose each cell's endings and arrangement. Our DFT code then relaxed all but the semiconductor's middle in r²SCAN (PAW, 480 eV). A barrier joins r²SCAN's Fermi level to the bulk's HSE06 band edges through the electrostatic potential in that middle, with spin–orbit coupling in the valence edge. It and the interface energy are means of the cell's two interfaces. The interface energy is against the bulk semiconductor and the strained contact, whose strain energy is the learned potential's, at the chemical potentials given, which are in the middle of any range that is left free, and against the pure element for any added atoms. That with no reservoir has each cell at the potentials that favour it least, of those that the two crystals allow. A relaxation has settled once its forces are under 0.12 eV/Å and the next step promises under 0.03 eV, or once they are under 0.35 eV/Å and two steps have gained under 0.03 eV.", "check_against_measurements": {"summary": "This method failed its comparison with measurements on such contacts. Against published barriers of 12 compound contacts on Si and Ge, half of them sputtered nitrides and most with one reading, it was 0.30 eV off (root mean square). The difference between two contacts was 0.36 eV off, which is worse than the 0.26 eV of predicting none, and had the right sign in only 7 of 18 pairs that differ by 0.2 eV or more. Three of the nitrides, including the worst miss, had an amorphous layer at the interface, which the calculation lacks, but it fails without them too. SiGe and interface energies are unchecked. So these values are this method's, and aren't known to be a real contact's.", "properties": {}}, "notes": ["every interface is clean and at 0 K; the search lets the outer 3 to 4 Å of each crystal mix, which for a reactive metal can take up most or all of the contact, as that may be only 11 Å thick", "the search is short and can miss the lowest arrangement, and the barriers have no image lowering or band bending", "the k-mesh is shifted to leave out the zone's centre, so states at a band's very edge aren't sampled; a negative barrier means that the Fermi level lies in the band, and its size is rough", "VASP supplied the band edges' small steps from the k-mesh to the true extrema, and the spin–orbit shift"], "caution": "Some of these results are doubtful; see the notes after them.", "electron_barrier_eV": 0.48, "hole_barrier_eV": 0.64, "hse06_band_gap_eV": 1.12, "interface_energy_J_per_m2": -0.06, "interface_energy_with_no_reservoir_J_per_m2": 0.1, "values_are": "means over the cells", "cells_without_a_result": 0, "barrier_standard_error_eV": 0.08, "barrier_standard_error_is": "from the 0.14 eV by which such a contact's cells usually scatter", "chemical_potentials_against_the_elements_eV": {"Si": 0.0, "Zr": -1.12, "Ir": -0.56}, "cells": [{"contact_face": "(100)", "contact_strains_percent": [4.2, 4.2], "area_angstrom2": 59.2, "formula": "Ir30Si64Zr15", "electron_barrier_eV": 0.37, "hole_barrier_eV": 0.75, "interface_energy_J_per_m2": -0.16, "rough_electron_barriers_at_the_semiconductors_upper_and_lower_faces_from_the_field_in_its_middle_eV": [0.47, 0.26], "depth_of_the_deepest_atom_whose_bonding_differs_from_the_bulks_angstrom": 4.2, "k_mesh": [4, 4, 1], "largest_force_eV_per_angstrom": 0.069, "relaxation_settled": true, "thickest_mixed_layer_angstrom": 2.7, "contact_atoms": 45, "contact_atoms_over_3.6_angstrom_from_the_semiconductors": 22, "structure_from_the_learned_potential": {"lattice_angstrom": [[7.693, 0.0, 0.0], [0.0, 7.693, 0.0], [-3.03, -1.54, 33.792]], "species": ["Ir", "Ir", "Zr", "Zr", "Ir", "Ir", "Ir", "Ir", "Zr", "Zr", "Si", "Si", "Ir", "Ir", "Si", "Si", "Zr", "Si", "Si", "Si", "Si", "Si", "Si", "Si", "Si", "Si", "Si", "Si", "Si", "Si", "Si", "Si", "Si", "Si", "Si", "Si", "Si", "Si", "Si", "Si", "Si", "Si", "Si", "Si", "Si", "Si", "Si", "Si", "Si", "Si", "Si", "Si", "Si", "Si", "Si", "Si", "Si", "Si", "Si", "Si", "Si", "Si", "Si", "Si", "Si", "Si", "Si", "Si", "Si", "Ir", "Si", "Si", "Si", "Si", "Ir", "Si", "Si", "Ir", "Ir", "Si", "Si", "Zr", "Zr", "Ir", "Ir", "Ir", "Ir", "Zr", "Zr", "Ir", "Ir", "Ir", "Ir", "Zr", "Zr", "Ir", "Ir", "Ir", "Ir", "Zr", "Zr", "Ir", "Ir", "Ir", "Ir", "Zr", "Zr", "Ir", "Ir"], "cartesian_positions_angstrom": [[6.095, 3.05, -14.002], [2.274, 6.945, -14.023], [7.464, 5.912, -13.473], [3.622, 2.001, -13.422], [0.635, 3.301, -12.535], [4.575, 7.095, -12.544], [6.463, 1.438, -11.866], [2.677, 5.243, -11.984], [5.403, 4.154, -11.64], [1.461, 0.237, -11.606], [2.505, 3.082, -11.192], [6.449, 6.967, -11.138], [0.174, 5.284, -10.541], [3.877, 1.357, -10.509], [3.798, 6.548, -10.24], [0.042, 2.725, -10.2], [3.781, 4.021, -9.051], [5.744, 1.894, -9.09], [1.99, 1.826, -8.972], [6.039, 5.709, -8.958], [1.746, 5.874, -8.862], [5.841, 7.698, -7.598], [1.852, 3.837, -7.434], [1.872, 7.717, -7.434], [5.818, 3.792, -7.484], [3.846, 3.851, -6.096], [3.887, -0.001, -6.189], [-0.025, 3.832, -6.09], [-0.031, 0.013, -6.11], [3.846, 5.77, -4.76], [3.846, 1.923, -4.76], [0.0, 5.77, -4.76], [0.0, 1.923, -4.76], [5.77, 1.923, -3.4], [5.77, 5.77, -3.4], [1.923, 1.923, -3.4], [1.923, 5.77, -3.4], [5.77, 3.846, -2.04], [5.77, 7.693, -2.04], [1.923, 3.846, -2.04], [1.923, 7.693, -2.04], [0.0, 0.0, -0.68], [0.0, 3.846, -0.68], [3.846, 0.0, -0.68], [3.846, 3.846, -0.68], [0.0, 1.923, 0.68], [0.0, 5.77, 0.68], [3.846, 1.923, 0.68], [3.846, 5.77, 0.68], [1.923, 5.77, 2.04], [1.923, 1.923, 2.04], [5.77, 5.77, 2.04], [5.77, 1.923, 2.04], [1.923, 7.693, 3.4], [1.923, 3.846, 3.4], [5.77, 7.693, 3.4], [5.77, 3.846, 3.4], [3.846, 3.846, 4.76], [3.846, 0.0, 4.76], [0.0, 3.846, 4.76], [0.0, 0.0, 4.76], [4.029, 5.757, 6.033], [3.791, 1.907, 6.185], [7.686, 5.775, 6.134], [7.657, 1.944, 6.118], [5.765, 1.865, 7.496], [1.811, 1.976, 7.533], [2.566, 5.833, 7.8], [5.484, 5.578, 7.931], [0.22, 5.976, 8.414], [6.175, 0.049, 8.91], [1.961, 3.904, 8.893], [1.672, 0.141, 9.052], [5.391, 3.55, 9.13], [3.971, 6.88, 9.461], [7.456, 4.626, 10.306], [3.829, 1.197, 10.597], [3.512, 3.499, 10.691], [7.564, 7.637, 10.809], [4.897, 5.38, 11.085], [1.335, 1.621, 11.206], [6.182, 2.511, 11.756], [2.145, 6.304, 11.674], [1.091, 3.694, 12.117], [4.959, 7.534, 12.17], [6.8, 5.477, 12.509], [3.018, 1.71, 12.871], [3.988, 4.394, 13.543], [0.252, 0.514, 13.605], [5.381, 1.475, 14.208], [1.371, 5.47, 14.107], [3.424, 7.308, 14.444], [7.218, 3.527, 14.337], [5.978, 6.325, 15.152], [2.09, 2.636, 15.274], [1.12, 7.311, 15.979], [4.999, 3.529, 15.88], [6.98, 1.692, 16.26], [2.978, 5.346, 16.209], [0.292, 4.586, 17.006], [4.242, 0.712, 16.934], [1.525, 1.575, 17.7], [5.277, 5.506, 17.668], [7.18, 7.422, 18.044], [3.455, 3.453, 18.02], [2.458, 6.353, 18.708], [6.31, 2.491, 18.752], [4.963, 7.327, 19.629], [1.177, 3.537, 19.524]]}, "structure_relaxed_in_r2scan": {"lattice_angstrom": [[7.693, 0.0, 0.0], [0.0, 7.693, 0.0], [-2.979, -1.443, 33.754]], "species": ["Ir", "Ir", "Zr", "Zr", "Ir", "Ir", "Ir", "Ir", "Zr", "Zr", "Si", "Si", "Ir", "Ir", "Si", "Si", "Zr", "Si", "Si", "Si", "Si", "Si", "Si", "Si", "Si", "Si", "Si", "Si", "Si", "Si", "Si", "Si", "Si", "Si", "Si", "Si", "Si", "Si", "Si", "Si", "Si", "Si", "Si", "Si", "Si", "Si", "Si", "Si", "Si", "Si", "Si", "Si", "Si", "Si", "Si", "Si", "Si", "Si", "Si", "Si", "Si", "Si", "Si", "Si", "Si", "Si", "Si", "Si", "Si", "Ir", "Si", "Si", "Si", "Si", "Ir", "Si", "Si", "Ir", "Ir", "Si", "Si", "Zr", "Zr", "Ir", "Ir", "Ir", "Ir", "Zr", "Zr", "Ir", "Ir", "Ir", "Ir", "Zr", "Zr", "Ir", "Ir", "Ir", "Ir", "Zr", "Zr", "Ir", "Ir", "Ir", "Ir", "Zr", "Zr", "Ir", "Ir"], "cartesian_positions_angstrom": [[6.067, 2.974, -14.09], [2.282, 6.931, -14.092], [7.542, 5.863, -13.475], [3.687, 1.94, -13.436], [0.526, 3.345, -12.495], [4.482, 7.121, -12.48], [6.37, 1.509, -11.762], [2.578, 5.304, -11.918], [5.326, 4.289, -11.703], [1.422, 0.29, -11.622], [2.439, 3.104, -11.218], [6.397, 7.004, -11.162], [0.107, 5.322, -10.511], [3.807, 1.356, -10.499], [3.784, 6.572, -10.194], [0.029, 2.793, -10.145], [3.736, 4.026, -9.079], [5.711, 1.837, -9.136], [1.955, 1.838, -8.974], [5.985, 5.718, -8.95], [1.709, 5.866, -8.88], [5.833, 7.692, -7.589], [1.872, 3.795, -7.404], [1.857, 7.717, -7.446], [5.825, 3.757, -7.525], [3.863, 3.849, -6.098], [3.874, 0.001, -6.189], [-0.037, 3.833, -6.102], [-0.038, 0.01, -6.106], [3.846, 5.77, -4.76], [3.846, 1.923, -4.76], [0.0, 5.77, -4.76], [0.0, 1.923, -4.76], [5.77, 1.923, -3.4], [5.77, 5.77, -3.4], [1.923, 1.923, -3.4], [1.923, 5.77, -3.4], [5.77, 3.846, -2.04], [5.77, 7.693, -2.04], [1.923, 3.846, -2.04], [1.923, 7.693, -2.04], [0.0, 0.0, -0.68], [0.0, 3.846, -0.68], [3.846, 0.0, -0.68], [3.846, 3.846, -0.68], [0.0, 1.923, 0.68], [0.0, 5.77, 0.68], [3.846, 1.923, 0.68], [3.846, 5.77, 0.68], [1.923, 5.77, 2.04], [1.923, 1.923, 2.04], [5.77, 5.77, 2.04], [5.77, 1.923, 2.04], [1.923, 7.693, 3.4], [1.923, 3.846, 3.4], [5.77, 7.693, 3.4], [5.77, 3.846, 3.4], [3.846, 3.846, 4.76], [3.846, 0.0, 4.76], [0.0, 3.846, 4.76], [0.0, 0.0, 4.76], [4.025, 5.752, 6.032], [3.775, 1.907, 6.173], [7.669, 5.787, 6.146], [7.651, 1.94, 6.123], [5.735, 1.865, 7.492], [1.817, 1.997, 7.545], [2.527, 5.875, 7.749], [5.515, 5.565, 7.915], [0.213, 6.01, 8.439], [6.165, 0.05, 8.911], [1.989, 3.956, 8.88], [1.642, 0.172, 9.077], [5.373, 3.549, 9.132], [3.962, 6.911, 9.412], [7.503, 4.573, 10.304], [3.731, 1.177, 10.647], [3.509, 3.49, 10.697], [7.549, 7.71, 10.796], [4.832, 5.429, 11.103], [1.33, 1.709, 11.154], [6.206, 2.495, 11.706], [2.126, 6.242, 11.655], [1.094, 3.717, 12.221], [4.934, 7.572, 12.188], [6.763, 5.486, 12.438], [2.906, 1.67, 12.916], [4.156, 4.205, 13.578], [0.362, 0.39, 13.589], [5.309, 1.681, 14.097], [1.304, 5.604, 14.16], [3.408, 7.36, 14.506], [7.084, 3.69, 14.4], [5.928, 6.438, 15.111], [1.905, 2.73, 15.219], [1.438, 7.164, 16.309], [5.265, 3.332, 16.261], [7.12, 1.39, 15.908], [3.211, 5.108, 15.922], [0.176, 4.66, 16.991], [4.112, 0.773, 16.884], [1.356, 1.745, 17.68], [5.209, 5.624, 17.652], [7.081, 7.555, 18.026], [3.347, 3.59, 18.082], [2.514, 6.261, 18.703], [6.302, 2.418, 18.734], [4.969, 7.367, 19.685], [1.125, 3.553, 19.586]]}}, {"contact_face": "(111)", "contact_strains_percent": [4.2, 0.2], "area_angstrom2": 74.0, "formula": "Ir35Si94Zr19", "electron_barrier_eV": 0.5, "hole_barrier_eV": 0.61, "interface_energy_J_per_m2": -0.14, "rough_electron_barriers_at_the_semiconductors_upper_and_lower_faces_from_the_field_in_its_middle_eV": [0.57, 0.43], "k_mesh": [6, 2, 1], "largest_force_eV_per_angstrom": 0.11, "relaxation_settled": true, "thickest_mixed_layer_angstrom": 2.1, "contact_atoms": 54, "contact_atoms_over_3.6_angstrom_from_the_semiconductors": 21, "structure_from_the_learned_potential": {"lattice_angstrom": [[3.846, 3.846, 0.0], [-11.539, 7.693, 0.0], [5.504, -2.138, 37.145]], "species": ["Zr", "Zr", "Zr", "Ir", "Ir", "Ir", "Zr", "Zr", "Zr", "Ir", "Si", "Si", "Ir", "Si", "Ir", "Ir", "Ir", "Ir", "Si", "Zr", "Si", "Si", "Si", "Si", "Si", "Si", "Si", "Si", "Si", "Si", "Si", "Si", "Si", "Si", "Si", "Si", "Si", "Si", "Si", "Si", "Si", "Si", "Si", "Si", "Si", "Si", "Si", "Si", "Si", "Si", "Si", "Si", "Si", "Si", "Si", "Si", "Si", "Si", "Si", "Si", "Si", "Si", "Si", "Si", "Si", "Si", "Si", "Si", "Si", "Si", "Si", "Si", "Si", "Si", "Si", "Si", "Si", "Si", "Si", "Si", "Si", "Si", "Si", "Si", "Si", "Si", "Si", "Si", "Si", "Si", "Si", "Si", "Si", "Si", "Si", "Si", "Si", "Si", "Si", "Si", "Si", "Si", "Si", "Si", "Si", "Si", "Ir", "Si", "Si", "Ir", "Ir", "Ir", "Zr", "Zr", "Zr", "Ir", "Si", "Si", "Zr", "Zr", "Zr", "Ir", "Ir", "Ir", "Ir", "Ir", "Ir", "Ir", "Ir", "Ir", "Zr", "Zr", "Zr", "Ir", "Ir", "Ir", "Zr", "Zr", "Zr", "Ir", "Ir", "Ir", "Ir", "Ir", "Ir", "Ir", "Ir", "Ir"], "cartesian_positions_angstrom": [[-4.35, 6.234, -14.858], [-9.496, 7.471, -14.9], [0.913, 4.943, -14.849], [-1.815, 4.203, -14.26], [-8.519, 10.781, -14.158], [-7.662, 5.464, -14.057], [-1.286, 6.941, -13.896], [-6.54, 8.387, -13.86], [0.042, 2.005, -13.744], [-5.525, 5.733, -12.451], [-3.073, 5.043, -12.48], [1.996, 4.106, -12.296], [-2.86, 2.597, -12.264], [-8.564, 6.654, -12.175], [-8.521, 8.991, -12.1], [-0.341, 3.991, -11.929], [-10.957, 7.598, -11.88], [-3.296, 7.392, -11.851], [-4.796, 3.716, -11.116], [-6.068, 7.776, -10.781], [0.056, 1.978, -10.587], [-7.582, 5.444, -10.327], [0.093, 5.496, -10.148], [-3.882, 5.773, -10.143], [-7.695, 10.013, -10.11], [-1.774, 1.893, -8.922], [1.852, 2.029, -8.934], [-1.894, 5.71, -8.833], [-5.695, 9.613, -8.802], [-5.797, 5.808, -8.734], [-9.609, 7.775, -7.565], [-1.882, 3.784, -7.5], [1.933, 3.872, -7.485], [-1.914, 7.653, -7.48], [-5.822, 7.73, -7.405], [3.86, 3.84, -6.145], [-3.838, 7.691, -6.119], [-7.753, 7.707, -6.105], [0.019, 3.851, -6.118], [-3.817, 3.837, -6.134], [0.0, 1.923, -4.76], [-7.693, 5.77, -4.76], [-7.693, 9.616, -4.76], [0.0, 5.77, -4.76], [-3.846, 5.77, -4.76], [-5.77, 9.616, -3.4], [-1.923, 5.77, -3.4], [-5.77, 5.77, -3.4], [1.923, 1.923, -3.4], [-1.923, 1.923, -3.4], [-9.616, 7.693, -2.04], [-1.923, 7.693, -2.04], [-5.77, 7.693, -2.04], [1.923, 3.846, -2.04], [-1.923, 3.846, -2.04], [-3.846, 7.693, -0.68], [0.0, 3.846, -0.68], [-3.846, 3.846, -0.68], [-7.693, 7.693, -0.68], [3.846, 3.846, -0.68], [-7.693, 5.77, 0.68], [0.0, 5.77, 0.68], [-3.846, 5.77, 0.68], [-7.693, 9.616, 0.68], [0.0, 1.923, 0.68], [-1.923, 5.77, 2.04], [1.923, 1.923, 2.04], [-1.923, 1.923, 2.04], [-5.77, 5.77, 2.04], [-5.77, 9.616, 2.04], [-1.923, 7.693, 3.4], [1.923, 3.846, 3.4], [-1.923, 3.846, 3.4], [-5.77, 7.693, 3.4], [-9.616, 7.693, 3.4], [0.0, 3.846, 4.76], [-7.693, 7.693, 4.76], [3.846, 3.846, 4.76], [-3.846, 3.846, 4.76], [-3.846, 7.693, 4.76], [-0.056, 5.777, 6.109], [-7.635, 9.61, 6.101], [-0.018, 1.922, 6.1], [-3.864, 5.783, 6.162], [-7.671, 5.757, 6.147], [-9.582, 9.598, 7.376], [-1.978, 1.939, 7.423], [-5.734, 9.542, 7.523], [-1.946, 5.816, 7.542], [-5.777, 5.782, 7.578], [1.897, 3.825, 8.709], [-9.512, 7.695, 8.732], [-2.033, 3.836, 8.813], [-5.808, 3.884, 8.991], [-5.771, 7.668, 9.031], [-11.495, 7.763, 9.891], [-0.043, 3.682, 10.025], [-7.765, 7.722, 10.322], [-3.859, 3.942, 10.36], [-3.855, 7.752, 10.443], [0.235, 5.667, 11.203], [0.021, 1.769, 11.457], [-7.482, 9.868, 11.349], [-7.844, 5.841, 11.914], [-2.712, 4.028, 12.559], [-3.551, 6.873, 12.628], [-0.348, 3.868, 12.682], [-5.706, 4.753, 12.609], [2.192, 2.899, 12.782], [-8.448, 8.18, 12.815], [-1.95, 1.625, 12.843], [-6.058, 9.654, 13.158], [0.501, 1.11, 14.178], [-0.983, 6.197, 14.098], [-6.147, 7.18, 14.064], [-3.968, 5.151, 14.219], [1.183, 4.144, 14.721], [-8.991, 7.016, 14.905], [-1.784, 3.236, 15.259], [-8.115, 9.736, 15.26], [-3.204, 8.218, 15.133], [-5.549, 8.876, 16.324], [0.956, 2.51, 16.489], [-4.147, 3.782, 16.637], [-5.187, 6.187, 16.498], [-0.063, 4.978, 16.638], [-10.326, 7.558, 16.803], [-2.516, 5.972, 16.436], [2.629, 4.7, 16.704], [-7.597, 7.189, 16.763], [-1.761, 3.266, 18.348], [-8.237, 9.528, 18.306], [-3.046, 8.351, 18.241], [0.38, 1.434, 18.773], [-5.733, 7.647, 18.641], [-1.192, 6.186, 18.711], [1.212, 4.134, 19.205], [-9.112, 6.568, 19.179], [-3.954, 5.362, 19.1], [-7.589, 11.041, 20.61], [-6.339, 5.88, 20.593], [-1.164, 4.62, 20.882], [-0.93, 1.966, 21.006], [-7.336, 8.332, 20.676], [-2.226, 7.062, 20.97], [-9.757, 9.389, 20.965], [-4.663, 8.049, 20.999], [-3.366, 3.001, 20.694]]}, "structure_relaxed_in_r2scan": {"lattice_angstrom": [[3.846, 3.846, 0.0], [-11.539, 7.693, 0.0], [5.319, -2.007, 37.108]], "species": ["Zr", "Zr", "Zr", "Ir", "Ir", "Ir", "Zr", "Zr", "Zr", "Ir", "Si", "Si", "Ir", "Si", "Ir", "Ir", "Ir", "Ir", "Si", "Zr", "Si", "Si", "Si", "Si", "Si", "Si", "Si", "Si", "Si", "Si", "Si", "Si", "Si", "Si", "Si", "Si", "Si", "Si", "Si", "Si", "Si", "Si", "Si", "Si", "Si", "Si", "Si", "Si", "Si", "Si", "Si", "Si", "Si", "Si", "Si", "Si", "Si", "Si", "Si", "Si", "Si", "Si", "Si", "Si", "Si", "Si", "Si", "Si", "Si", "Si", "Si", "Si", "Si", "Si", "Si", "Si", "Si", "Si", "Si", "Si", "Si", "Si", "Si", "Si", "Si", "Si", "Si", "Si", "Si", "Si", "Si", "Si", "Si", "Si", "Si", "Si", "Si", "Si", "Si", "Si", "Si", "Si", "Si", "Si", "Si", "Si", "Ir", "Si", "Si", "Ir", "Ir", "Ir", "Zr", "Zr", "Zr", "Ir", "Si", "Si", "Zr", "Zr", "Zr", "Ir", "Ir", "Ir", "Ir", "Ir", "Ir", "Ir", "Ir", "Ir", "Zr", "Zr", "Zr", "Ir", "Ir", "Ir", "Zr", "Zr", "Zr", "Ir", "Ir", "Ir", "Ir", "Ir", "Ir", "Ir", "Ir", "Ir"], "cartesian_positions_angstrom": [[-4.347, 6.23, -14.854], [-9.54, 7.432, -14.928], [0.913, 4.948, -14.796], [-1.808, 4.24, -14.24], [-8.498, 10.757, -14.1], [-7.687, 5.494, -14.031], [-1.304, 6.945, -13.863], [-6.59, 8.327, -13.835], [0.03, 1.972, -13.726], [-5.54, 5.781, -12.502], [-3.059, 5.077, -12.471], [2.008, 4.1, -12.25], [-2.89, 2.633, -12.238], [-8.59, 6.623, -12.158], [-8.568, 8.964, -12.067], [-0.314, 3.969, -11.925], [-10.938, 7.585, -11.834], [-3.3, 7.408, -11.809], [-4.794, 3.763, -11.123], [-6.11, 7.693, -10.734], [0.059, 1.974, -10.576], [-7.658, 5.417, -10.276], [0.103, 5.478, -10.177], [-3.897, 5.781, -10.128], [-7.693, 9.987, -10.106], [-1.771, 1.887, -8.935], [1.843, 2.027, -8.934], [-1.899, 5.715, -8.854], [-5.719, 9.627, -8.789], [-5.825, 5.776, -8.72], [-9.615, 7.786, -7.548], [-1.876, 3.786, -7.512], [1.933, 3.872, -7.481], [-1.912, 7.632, -7.464], [-5.834, 7.726, -7.409], [3.858, 3.841, -6.14], [-3.848, 7.687, -6.118], [-7.753, 7.705, -6.1], [0.016, 3.853, -6.117], [-3.809, 3.839, -6.134], [0.0, 1.923, -4.76], [-7.693, 5.77, -4.76], [-7.693, 9.616, -4.76], [0.0, 5.77, -4.76], [-3.846, 5.77, -4.76], [-5.77, 9.616, -3.4], [-1.923, 5.77, -3.4], [-5.77, 5.77, -3.4], [1.923, 1.923, -3.4], [-1.923, 1.923, -3.4], [-9.616, 7.693, -2.04], [-1.923, 7.693, -2.04], [-5.77, 7.693, -2.04], [1.923, 3.846, -2.04], [-1.923, 3.846, -2.04], [-3.846, 7.693, -0.68], [0.0, 3.846, -0.68], [-3.846, 3.846, -0.68], [-7.693, 7.693, -0.68], [3.846, 3.846, -0.68], [-7.693, 5.77, 0.68], [0.0, 5.77, 0.68], [-3.846, 5.77, 0.68], [-7.693, 9.616, 0.68], [0.0, 1.923, 0.68], [-1.923, 5.77, 2.04], [1.923, 1.923, 2.04], [-1.923, 1.923, 2.04], [-5.77, 5.77, 2.04], [-5.77, 9.616, 2.04], [-1.923, 7.693, 3.4], [1.923, 3.846, 3.4], [-1.923, 3.846, 3.4], [-5.77, 7.693, 3.4], [-9.616, 7.693, 3.4], [0.0, 3.846, 4.76], [-7.693, 7.693, 4.76], [3.846, 3.846, 4.76], [-3.846, 3.846, 4.76], [-3.846, 7.693, 4.76], [0.037, 5.746, 6.113], [-7.638, 9.611, 6.12], [0.019, 1.915, 6.115], [-3.83, 5.771, 6.151], [-7.651, 5.76, 6.102], [-9.575, 9.578, 7.439], [-1.893, 1.815, 7.489], [-5.688, 9.588, 7.477], [-1.862, 5.732, 7.481], [-5.776, 5.731, 7.517], [2.057, 3.721, 8.889], [-9.514, 7.684, 8.805], [-1.917, 3.761, 8.778], [-5.724, 3.788, 8.885], [-5.739, 7.677, 8.861], [-11.338, 7.501, 10.242], [0.016, 3.596, 10.068], [-7.66, 7.915, 10.254], [-3.769, 3.9, 10.239], [-3.816, 7.56, 10.205], [0.221, 5.652, 11.147], [0.088, 1.723, 11.557], [-6.987, 9.615, 11.862], [-7.464, 5.813, 11.134], [-2.867, 4.121, 12.528], [-3.916, 7.2, 12.604], [-0.499, 3.974, 12.69], [-5.995, 4.988, 12.724], [1.976, 3.121, 12.757], [-8.897, 8.552, 12.831], [-2.015, 1.654, 12.834], [-4.93, 9.461, 13.074], [0.324, 1.491, 14.367], [-1.202, 6.304, 14.04], [-6.457, 7.456, 14.096], [-4.162, 5.368, 14.105], [0.961, 4.305, 14.742], [-9.247, 7.154, 14.825], [-2.099, 3.404, 15.269], [-8.246, 9.972, 15.27], [-3.314, 8.377, 15.261], [-5.672, 9.095, 16.367], [0.876, 2.777, 16.638], [-4.431, 4.005, 16.644], [-5.346, 6.438, 16.476], [-0.17, 5.27, 16.595], [-10.477, 7.784, 16.807], [-2.683, 6.051, 16.417], [2.506, 4.97, 16.694], [-7.76, 7.443, 16.687], [-1.899, 3.489, 18.336], [-8.371, 9.665, 18.28], [-3.225, 8.597, 18.266], [0.182, 1.602, 18.812], [-5.937, 7.818, 18.658], [-1.404, 6.351, 18.704], [1.09, 4.336, 19.168], [-9.311, 6.728, 19.171], [-4.132, 5.526, 19.038], [-7.74, 11.158, 20.593], [-6.551, 6.008, 20.605], [-1.341, 4.73, 20.838], [-1.12, 2.084, 21.023], [-7.532, 8.432, 20.72], [-2.406, 7.168, 20.961], [-9.921, 9.507, 20.929], [-4.834, 8.131, 21.007], [-3.54, 3.116, 20.656]]}}, {"contact_face": "(311)", "contact_strains_percent": [4.2, -5.8], "area_angstrom2": 44.4, "formula": "Ir27Si47Zr12", "electron_barrier_eV": 0.55, "hole_barrier_eV": 0.57, "interface_energy_J_per_m2": 0.12, "rough_electron_barriers_at_the_semiconductors_upper_and_lower_faces_from_the_field_in_its_middle_eV": [0.49, 0.61], "depth_of_the_deepest_atom_whose_bonding_differs_from_the_bulks_angstrom": 5.5, "k_mesh": [6, 4, 1], "largest_force_eV_per_angstrom": 0.081, "relaxation_settled": true, "thickest_mixed_layer_angstrom": 2.3, "contact_atoms": 39, "contact_atoms_over_3.6_angstrom_from_the_semiconductors": 21, "structure_from_the_learned_potential": {"lattice_angstrom": [[3.846, 3.846, 0.0], [-7.693, 3.846, 0.0], [3.584, 2.67, 34.305]], "species": ["Zr", "Ir", "Ir", "Ir", "Zr", "Ir", "Zr", "Ir", "Ir", "Ir", "Zr", "Si", "Si", "Si", "Si", "Ir", "Si", "Ir", "Si", "Si", "Si", "Si", "Si", "Si", "Si", "Si", "Si", "Si", "Si", "Si", "Si", "Si", "Si", "Si", "Si", "Si", "Si", "Si", "Si", "Si", "Si", "Si", "Si", "Si", "Si", "Si", "Si", "Si", "Si", "Si", "Si", "Si", "Si", "Si", "Si", "Ir", "Si", "Ir", "Si", "Si", "Si", "Si", "Ir", "Zr", "Ir", "Ir", "Zr", "Ir", "Ir", "Zr", "Ir", "Ir", "Zr", "Ir", "Zr", "Ir", "Ir", "Ir", "Zr", "Ir", "Zr", "Ir", "Ir", "Ir", "Zr", "Ir"], "cartesian_positions_angstrom": [[-6.393, 3.897, -14.214], [-3.423, 2.991, -14.053], [-1.507, -0.577, -14.053], [-5.628, 1.328, -13.814], [-0.869, 2.21, -13.848], [-4.249, 5.108, -12.924], [-3.328, 0.864, -12.33], [-0.388, -0.167, -11.746], [1.212, 2.095, -11.8], [-2.466, 3.764, -11.424], [-5.375, 3.085, -11.277], [-1.044, 1.944, -10.983], [-3.944, 5.507, -10.455], [-4.665, 0.585, -9.85], [-2.897, 2.545, -9.263], [-2.312, 0.229, -9.696], [1.477, 1.615, -9.528], [-7.241, 3.512, -8.816], [-5.251, 2.366, -8.379], [-1.829, 4.012, -7.518], [-1.948, -0.517, -7.484], [1.906, 0.828, -7.184], [-3.807, 3.886, -6.166], [3.808, 3.831, -6.146], [0.031, 3.807, -6.105], [-3.846, 5.77, -4.76], [0.0, 1.923, -4.76], [0.0, 5.77, -4.76], [-1.923, 1.923, -3.4], [-1.923, 5.77, -3.4], [1.923, 1.923, -3.4], [-1.923, 3.846, -2.04], [-5.77, 3.846, -2.04], [1.923, 3.846, -2.04], [3.846, 3.846, -0.68], [0.0, 3.846, -0.68], [-3.846, 3.846, -0.68], [0.0, 1.923, 0.68], [0.0, 5.77, 0.68], [-3.846, 5.77, 0.68], [-1.923, 5.77, 2.04], [1.923, 1.923, 2.04], [-1.923, 1.923, 2.04], [-5.77, 3.846, 3.4], [1.923, 3.846, 3.4], [-1.923, 3.846, 3.4], [0.0, 3.846, 4.76], [-3.846, 3.846, 4.76], [0.0, 0.0, 4.76], [-0.087, 5.765, 6.121], [-3.792, 5.775, 6.091], [0.067, 1.929, 6.157], [1.975, 4.766, 7.044], [1.997, 2.203, 7.491], [-2.012, 5.762, 7.644], [-3.516, 1.922, 8.511], [-6.138, 3.983, 8.746], [-0.352, 1.67, 8.832], [-2.728, 3.999, 9.151], [1.779, 3.943, 9.261], [-4.947, 5.533, 10.237], [-0.638, 4.635, 10.398], [-4.715, 3.154, 10.812], [-7.479, 3.977, 11.201], [0.892, 3.057, 11.202], [-2.822, 5.06, 11.354], [-2.014, 2.198, 11.526], [-5.329, 5.074, 12.608], [2.279, 3.696, 13.422], [-0.599, 4.583, 13.298], [-3.531, 3.49, 13.401], [0.074, 2.001, 13.572], [-2.742, 6.68, 13.912], [-2.298, 1.802, 14.894], [-5.229, 5.239, 15.506], [-2.324, 4.32, 15.616], [3.582, 4.422, 15.742], [-4.524, 2.658, 15.848], [0.25, 3.48, 16.138], [-3.116, 6.293, 17.011], [-2.185, 2.027, 17.704], [0.812, 1.009, 18.094], [-1.166, 5.12, 18.061], [2.38, 3.294, 17.944], [-4.3, 4.172, 18.404], [0.021, 3.185, 19.163]]}, "structure_relaxed_in_r2scan": {"lattice_angstrom": [[3.846, 3.846, 0.0], [-7.693, 3.846, 0.0], [3.607, 2.707, 34.271]], "species": ["Zr", "Ir", "Ir", "Ir", "Zr", "Ir", "Zr", "Ir", "Ir", "Ir", "Zr", "Si", "Si", "Si", "Si", "Ir", "Si", "Ir", "Si", "Si", "Si", "Si", "Si", "Si", "Si", "Si", "Si", "Si", "Si", "Si", "Si", "Si", "Si", "Si", "Si", "Si", "Si", "Si", "Si", "Si", "Si", "Si", "Si", "Si", "Si", "Si", "Si", "Si", "Si", "Si", "Si", "Si", "Si", "Si", "Si", "Ir", "Si", "Ir", "Si", "Si", "Si", "Si", "Ir", "Zr", "Ir", "Ir", "Zr", "Ir", "Ir", "Zr", "Ir", "Ir", "Zr", "Ir", "Zr", "Ir", "Ir", "Ir", "Zr", "Ir", "Zr", "Ir", "Ir", "Ir", "Zr", "Ir"], "cartesian_positions_angstrom": [[-6.424, 3.895, -14.165], [-3.501, 2.978, -14.114], [-1.57, -0.571, -14.024], [-5.682, 1.292, -13.783], [-0.931, 2.191, -13.824], [-4.302, 5.096, -12.95], [-3.356, 0.849, -12.332], [-0.403, -0.204, -11.705], [1.176, 2.065, -11.745], [-2.55, 3.743, -11.374], [-5.471, 2.971, -11.271], [-1.097, 1.921, -10.999], [-4.035, 5.481, -10.398], [-4.683, 0.528, -9.835], [-2.946, 2.523, -9.249], [-2.333, 0.227, -9.706], [1.389, 1.588, -9.475], [-7.28, 3.46, -8.741], [-5.25, 2.336, -8.396], [-1.829, 3.97, -7.516], [-1.939, -0.558, -7.494], [1.908, 0.836, -7.166], [-3.801, 3.89, -6.157], [3.82, 3.824, -6.141], [0.041, 3.808, -6.109], [-3.846, 5.77, -4.76], [0.0, 1.923, -4.76], [0.0, 5.77, -4.76], [-1.923, 1.923, -3.4], [-1.923, 5.77, -3.4], [1.923, 1.923, -3.4], [-1.923, 3.846, -2.04], [-5.77, 3.846, -2.04], [1.923, 3.846, -2.04], [3.846, 3.846, -0.68], [0.0, 3.846, -0.68], [-3.846, 3.846, -0.68], [0.0, 1.923, 0.68], [0.0, 5.77, 0.68], [-3.846, 5.77, 0.68], [-1.923, 5.77, 2.04], [1.923, 1.923, 2.04], [-1.923, 1.923, 2.04], [-5.77, 3.846, 3.4], [1.923, 3.846, 3.4], [-1.923, 3.846, 3.4], [0.0, 3.846, 4.76], [-3.846, 3.846, 4.76], [0.0, 0.0, 4.76], [0.139, 5.772, 6.075], [-3.829, 5.761, 6.115], [0.05, 1.893, 6.15], [2.052, 6.503, 7.453], [1.986, 2.208, 7.526], [-1.947, 5.039, 7.352], [-3.878, 2.065, 8.5], [-5.809, 3.769, 8.736], [-0.067, 1.489, 8.766], [-3.24, 4.24, 9.204], [1.699, 4.142, 8.957], [-5.047, 5.499, 10.293], [-0.722, 4.587, 10.361], [-4.812, 3.069, 10.968], [-7.52, 3.982, 11.117], [0.983, 3.147, 11.097], [-2.897, 5.008, 11.436], [-2.121, 2.199, 11.343], [-5.432, 5.042, 12.654], [2.125, 3.618, 13.538], [-0.624, 4.572, 13.224], [-3.624, 3.426, 13.471], [-0.116, 1.919, 13.387], [-2.769, 6.672, 13.893], [-2.36, 1.774, 14.934], [-5.273, 5.245, 15.504], [-2.339, 4.326, 15.56], [3.595, 4.496, 15.706], [-4.539, 2.65, 15.938], [0.218, 3.477, 16.104], [-3.183, 6.299, 16.932], [-2.229, 2.028, 17.711], [0.767, 0.998, 18.09], [-1.329, 5.049, 18.062], [2.344, 3.278, 17.925], [-4.31, 4.189, 18.385], [-0.039, 3.164, 19.13]]}}], "notes_on_the_results": {"notes": ["in all of its cells the two crystals have mixed, so the interface isn't abrupt: the barrier there is that of the mixed layer found, and not of the contact's own crystal and face, and the interface energy includes the heat of that reaction, as far as this thin cell and short search let it go", "the search could add or remove atoms at the chemical potentials given, as if from a reservoir, and the interface energy includes what that gained; had the two crystals been their only source, with pure elements left over, the same cells would give 0.10 J/m², or less if those elements reacted in turn"]}, "run_times": ["structure search with the learned potential PET-MAD, 3 runs (86 to 148 atoms): 303 to 695 s each on 16 vCPUs (AMD EPYC, Intel Xeon).", "r²SCAN relaxation in our DFT code, 3 runs (86 to 148 atoms): 161 to 522 s each on 16 vCPUs (AMD EPYC, Intel Xeon).", "r²SCAN single point in our DFT code (109 atoms): 341 s on 16 vCPUs (AMD EPYC).", "r²SCAN single point in our DFT code, 2 runs (86 to 148 atoms): 98 to 175 s each on 16 vCPUs (AMD EPYC)."]}